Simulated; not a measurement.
{"material": "ScAs on 4H-SiC(0001)", "family": "contacts to silicon carbide", "design": {"semiconductor": "4H-SiC", "face": "(0001)", "contact": "ScAs"}, "name": "ScAs on 4H-SiC(0001)", "semiconductor": "4H-SiC", "semiconductor_face": "(0001)", "contact": "ScAs", "contact_structure": "rock salt", "contact_space_group": "Fm-3m", "spin": "none, so any magnetic order is left out", "terminating_element": null, "segregated_element": null, "method": "Periodic cells of alternating semiconductor and contact, each with two interfaces and its own orientation of the contact, which takes the strain. The learned potential PET-MAD chose each cell's endings and arrangement. Our DFT code then relaxed all but the semiconductor's middle in r²SCAN (PAW, 480 eV). A barrier joins r²SCAN's Fermi level to the bulk's HSE06 band edges through the electrostatic potential in that middle, with spin–orbit coupling in the valence edge. It is the named face's, and the interface energy is the mean of that face's and the opposite one's. The interface energy is against the bulk semiconductor and the strained contact, whose strain energy is the learned potential's, at the chemical potentials given, and against the pure element for any added atoms. A relaxation has settled once its forces are under 0.12 eV/Å and the next step promises under 0.03 eV, or once they are under 0.35 eV/Å and two steps have gained under 0.03 eV.", "check_against_measurements": {"summary": "This method failed its comparison with measurements on such contacts. Against 8 published barriers of cleanly laid or reacted contacts on bare 6H-SiC, it was 0.39 eV off (root mean square), and 0.18 eV too high on average. Seven more, on oxygen-covered 3C-SiC, were 0.71 eV too low. Over all 15, the difference between two contacts was 0.51 eV off, which is worse than the 0.41 eV of predicting none, and had the right sign in only 12 of 23 pairs that differ by 0.2 eV or more. Most compounds, and interface energies, are unchecked. The calculated gaps are 0.11 to 0.14 eV under the measured ones in Hara's thesis (Kyoto University). So these values are this method's, and aren't known to be a real contact's.", "properties": {}}, "notes": ["on this polar face the barrier is rough, as the potential's slope in the semiconductor's middle is followed in a straight line to the face", "arsenic's chemical potential is against its layers as r²SCAN relaxed them, which lie much further apart than in grey arsenic", "every interface is clean and at 0 K; the search lets the outer 3 to 4 Å of each crystal mix, which for a reactive metal can take up most or all of the contact, as that may be only 11 Å thick", "the search is short and can miss the lowest arrangement, and the barriers have no image lowering or band bending", "the k-mesh is shifted to leave out the zone's centre, so states at a band's very edge aren't sampled; a negative barrier means that the Fermi level lies in the band, and its size is rough", "VASP supplied the band edges' small steps from the k-mesh to the true extrema, and the spin–orbit shift", "the search could add or remove outer atoms, so the element that meets the contact needn't be the one that usually ends this face"], "electron_barrier_eV": 1.26, "hole_barrier_eV": 1.88, "hse06_band_gap_eV": 3.14, "interface_energy_J_per_m2": 2.13, "values_are": "means over the cells", "cells_without_a_result": 0, "barrier_standard_error_eV": 0.29, "barrier_standard_error_is": "from these cells' scatter", "chemical_potentials_against_the_elements_eV": {"Si": -0.36, "C": -0.36, "Sc": -1.61, "As": -1.61}, "cells": [{"contact_face": "(111)", "contact_strains_percent": [5.1, 5.1], "area_angstrom2": 57.4, "formula": "C63As20Sc21Si63", "electron_barrier_eV": 0.69, "hole_barrier_eV": 2.44, "interface_energy_J_per_m2": 1.94, "rough_electron_barrier_at_the_opposite_face_eV": 1.19, "k_mesh": [4, 4, 1], "largest_force_eV_per_angstrom": 0.103, "relaxation_settled": true, "thickest_mixed_layer_angstrom": 0.0, "contact_atoms": 41, "contact_atoms_over_3.6_angstrom_from_the_semiconductors": 29, "structure_from_the_learned_potential": {"lattice_angstrom": [[-1.538, 7.991, 0.0], [-6.152, -5.327, 0.0], [2.316, -2.221, 38.495]], "species": ["Sc", "Sc", "Sc", "Sc", "As", "As", "As", "As", "Sc", "Sc", "Sc", "Sc", "Sc", "C", "C", "C", "C", "C", "C", "C", "Si", "Si", "Si", "Si", "Si", "Si", "Si", "C", "C", "C", "C", "C", "C", "C", "Si", "Si", "Si", "Si", "Si", "Si", "Si", "C", "C", "C", "C", "C", "C", "C", "Si", "Si", "Si", "Si", "Si", "Si", "Si", "C", "C", "C", "C", "C", "C", "C", "Si", "Si", "Si", "Si", "Si", "Si", "Si", "C", "C", "C", "C", "C", "C", "C", "Si", "Si", "Si", "Si", "Si", "Si", "Si", "C", "C", "C", "C", "C", "C", "C", "Si", "Si", "Si", "Si", "Si", "Si", "Si", "C", "C", "C", "C", "C", "C", "C", "Si", "Si", "Si", "Si", "Si", "Si", "Si", "C", "C", "C", "C", "C", "C", "C", "Si", "Si", "Si", "Si", "Si", "Si", "Si", "C", "C", "C", "C", "C", "C", "C", "Si", "Si", "Si", "Si", "Si", "Si", "Si", "As", "As", "As", "As", "Sc", "Sc", "Sc", "Sc", "As", "As", "As", "As", "Sc", "Sc", "Sc", "Sc", "As", "As", "As", "As", "Sc", "Sc", "Sc", "Sc", "As", "As", "As", "As"], "cartesian_positions_angstrom": [[-3.082, -1.775, -15.368], [-6.172, -4.447, -15.337], [-6.904, -0.452, -15.336], [-3.851, 2.245, -15.336], [-6.156, 1.777, -13.875], [-3.131, 4.509, -13.665], [-2.343, 0.366, -13.664], [-5.302, -2.205, -13.66], [-1.544, 2.663, -12.601], [-4.561, 0.838, -11.977], [-6.146, 3.626, -11.974], [-1.612, 6.185, -11.975], [-3.076, -1.776, -11.934], [-4.62, 2.633, -10.467], [-7.666, 2.674, -10.466], [-6.178, 0.016, -10.463], [-1.54, 2.662, -10.398], [-3.153, -0.035, -10.393], [-3.07, 5.406, -10.388], [-4.55, -2.714, -10.39], [-3.059, 1.774, -9.79], [-6.165, -3.537, -9.788], [-1.55, 4.42, -9.787], [-4.682, -0.939, -9.742], [-1.55, -0.808, -9.742], [-4.541, 4.404, -9.741], [-6.154, 1.773, -9.72], [-3.084, 1.771, -7.891], [-6.147, -3.558, -7.89], [-1.538, 4.444, -7.889], [-4.632, -0.898, -7.866], [-4.599, 4.427, -7.866], [-1.538, -0.87, -7.866], [-6.153, 1.774, -7.855], [-3.077, -1.778, -7.246], [-3.066, 3.544, -7.238], [-4.612, 0.882, -7.239], [-6.15, 3.554, -7.239], [-1.539, 0.898, -7.24], [-6.162, -1.784, -7.239], [-1.544, 6.213, -7.239], [-1.538, 0.891, -5.35], [-3.072, 3.548, -5.35], [-6.155, -1.778, -5.35], [-1.539, 6.214, -5.351], [-3.076, -1.777, -5.355], [-4.613, 0.886, -5.35], [-6.151, 3.553, -5.35], [-6.152, -3.552, -4.72], [-1.538, 4.438, -4.72], [-4.615, -0.89, -4.724], [-6.152, 1.775, -4.724], [-1.538, -0.887, -4.724], [-3.075, 1.774, -4.72], [-4.612, 4.438, -4.724], [-6.152, -3.552, -2.836], [-1.538, 4.44, -2.836], [-4.614, -0.888, -2.836], [-6.152, 1.776, -2.836], [-1.538, -0.888, -2.836], [-3.076, 1.776, -2.836], [-4.614, 4.44, -2.836], [-4.614, -2.664, -2.205], [-6.152, 0.0, -2.205], [-3.076, 0.0, -2.205], [-4.614, 2.664, -2.205], [0.0, 0.0, -2.205], [-1.538, 2.664, -2.205], [-3.076, 5.327, -2.205], [-4.614, -2.664, -0.312], [-6.152, 0.0, -0.312], [-3.076, 0.0, -0.312], [-4.614, 2.664, -0.312], [0.0, 0.0, -0.312], [-1.538, 2.664, -0.312], [-3.076, 5.327, -0.312], [-6.152, -3.552, 0.312], [-1.538, 4.44, 0.312], [-4.614, -0.888, 0.312], [-6.152, 1.776, 0.312], [-1.538, -0.888, 0.312], [-3.076, 1.776, 0.312], [-4.614, 4.44, 0.312], [-6.152, -3.552, 2.199], [-1.538, 4.44, 2.199], [-4.614, -0.888, 2.199], [-6.152, 1.776, 2.199], [-1.538, -0.888, 2.199], [-3.076, 1.776, 2.199], [-4.614, 4.44, 2.199], [-1.538, 0.888, 2.83], [-3.076, 3.552, 2.83], [-6.152, -1.776, 2.83], [-1.538, 6.215, 2.83], [-3.076, -1.776, 2.83], [-4.614, 0.888, 2.83], [-6.152, 3.552, 2.83], [-1.54, 0.892, 4.735], [-3.075, 3.549, 4.736], [-6.146, -1.776, 4.725], [-1.537, 6.217, 4.732], [-3.079, -1.778, 4.725], [-4.609, 0.891, 4.735], [-6.152, 3.559, 4.725], [-6.152, -3.548, 5.347], [-1.531, 4.434, 5.337], [-4.611, -0.887, 5.347], [-6.147, 1.787, 5.337], [-1.547, -0.888, 5.337], [-3.075, 1.777, 5.369], [-4.615, 4.439, 5.347], [-6.149, 1.803, 7.227], [-1.517, 4.426, 7.227], [-1.56, -0.896, 7.228], [-4.615, -0.885, 7.25], [-4.61, 4.443, 7.25], [-6.15, -3.553, 7.25], [-3.075, 1.778, 7.296], [-6.15, 0.034, 7.823], [-3.048, 5.314, 7.825], [-0.027, -0.015, 7.826], [-4.613, -2.662, 7.871], [-4.618, 2.683, 7.897], [-3.087, -0.01, 7.897], [-1.52, 2.661, 7.897], [-6.151, 0.09, 9.695], [-3.001, 5.287, 9.697], [-0.074, -0.042, 9.7], [-4.614, -2.66, 9.794], [-4.618, 2.718, 9.853], [-3.118, -0.029, 9.853], [-1.49, 2.645, 9.853], [-1.427, 4.448, 10.398], [-6.208, 1.87, 10.403], [-1.588, -0.982, 10.403], [-6.102, -3.65, 10.403], [-4.55, 4.536, 10.404], [-4.726, -0.875, 10.404], [-3.075, 1.778, 10.452], [-6.005, -0.884, 12.454], [-3.917, 5.65, 12.457], [-6.992, 3.25, 12.458], [-3.074, 1.777, 12.727], [-5.409, 1.41, 13.975], [-1.584, -0.052, 13.98], [-2.228, 3.982, 13.978], [-4.609, -2.656, 14.13], [-1.536, 6.22, 15.499], [-4.582, 3.575, 15.543], [-0.766, 2.19, 15.544], [-3.874, -0.421, 15.546], [-3.839, 5.781, 17.075], [-6.912, 3.108, 17.079], [-3.072, 1.781, 17.078], [-6.157, -0.885, 17.075], [-1.53, 0.002, 18.616], [-4.612, -2.662, 18.627], [-2.304, 4.002, 18.61], [-5.384, 1.336, 18.616], [-4.608, 3.557, 20.131], [-1.534, 6.214, 20.132], [-3.841, -0.443, 20.113], [-0.766, 2.226, 20.131], [-3.84, 5.78, 21.696], [-6.917, 3.109, 21.718], [-3.078, 1.775, 21.694], [-6.143, -0.889, 21.697]]}, "structure_relaxed_in_r2scan": {"lattice_angstrom": [[-1.538, 7.991, 0.0], [-6.152, -5.327, 0.0], [2.299, -2.239, 38.46]], "species": ["Sc", "Sc", "Sc", "Sc", "As", "As", "As", "As", "Sc", "Sc", "Sc", "Sc", "Sc", "C", "C", "C", "C", "C", "C", "C", "Si", "Si", "Si", "Si", "Si", "Si", "Si", "C", "C", "C", "C", "C", "C", "C", "Si", "Si", "Si", "Si", "Si", "Si", "Si", "C", "C", "C", "C", "C", "C", "C", "Si", "Si", "Si", "Si", "Si", "Si", "Si", "C", "C", "C", "C", "C", "C", "C", "Si", "Si", "Si", "Si", "Si", "Si", "Si", "C", "C", "C", "C", "C", "C", "C", "Si", "Si", "Si", "Si", "Si", "Si", "Si", "C", "C", "C", "C", "C", "C", "C", "Si", "Si", "Si", "Si", "Si", "Si", "Si", "C", "C", "C", "C", "C", "C", "C", "Si", "Si", "Si", "Si", "Si", "Si", "Si", "C", "C", "C", "C", "C", "C", "C", "Si", "Si", "Si", "Si", "Si", "Si", "Si", "C", "C", "C", "C", "C", "C", "C", "Si", "Si", "Si", "Si", "Si", "Si", "Si", "As", "As", "As", "As", "Sc", "Sc", "Sc", "Sc", "As", "As", "As", "As", "Sc", "Sc", "Sc", "Sc", "As", "As", "As", "As", "Sc", "Sc", "Sc", "Sc", "As", "As", "As", "As"], "cartesian_positions_angstrom": [[-3.067, -1.754, -15.371], [-6.145, -4.422, -15.361], [-6.911, -0.436, -15.359], [-3.834, 2.246, -15.355], [-6.15, 1.783, -13.926], [-3.147, 4.491, -13.686], [-2.293, 0.365, -13.663], [-5.297, -2.184, -13.687], [-1.529, 2.69, -12.615], [-4.582, 0.83, -12.004], [-6.124, 3.622, -11.998], [-1.62, 6.23, -12.011], [-3.072, -1.767, -11.942], [-4.621, 2.637, -10.452], [-7.664, 2.668, -10.455], [-6.168, 0.012, -10.454], [-1.54, 2.663, -10.393], [-3.144, -0.036, -10.385], [-3.074, 5.398, -10.385], [-4.553, -2.71, -10.384], [-3.059, 1.778, -9.795], [-6.166, -3.538, -9.795], [-1.547, 4.424, -9.799], [-4.671, -0.929, -9.745], [-1.547, -0.823, -9.745], [-4.552, 4.412, -9.745], [-6.152, 1.772, -9.735], [-3.082, 1.771, -7.885], [-6.146, -3.555, -7.886], [-1.539, 4.446, -7.887], [-4.632, -0.898, -7.862], [-4.597, 4.428, -7.863], [-1.538, -0.869, -7.863], [-6.153, 1.775, -7.857], [-3.077, -1.777, -7.251], [-3.066, 3.545, -7.243], [-4.612, 0.883, -7.243], [-6.15, 3.555, -7.243], [-1.539, 0.899, -7.243], [-6.163, -1.781, -7.243], [-1.544, 6.213, -7.243], [-1.538, 0.891, -5.348], [-3.073, 3.549, -5.347], [-6.156, -1.778, -5.348], [-1.54, 6.215, -5.348], [-3.076, -1.776, -5.354], [-4.614, 0.886, -5.348], [-6.152, 3.553, -5.348], [-6.152, -3.551, -4.724], [-1.539, 4.438, -4.724], [-4.615, -0.89, -4.727], [-6.152, 1.776, -4.726], [-1.539, -0.887, -4.727], [-3.076, 1.775, -4.724], [-4.613, 4.439, -4.727], [-6.152, -3.552, -2.836], [-1.538, 4.44, -2.836], [-4.614, -0.888, -2.836], [-6.152, 1.776, -2.836], [-1.538, -0.888, -2.836], [-3.076, 1.776, -2.836], [-4.614, 4.44, -2.836], [-4.614, -2.664, -2.205], [-6.152, 0.0, -2.205], [-3.076, 0.0, -2.205], [-4.614, 2.664, -2.205], [0.0, 0.0, -2.205], [-1.538, 2.664, -2.205], [-3.076, 5.327, -2.205], [-4.614, -2.664, -0.312], [-6.152, 0.0, -0.312], [-3.076, 0.0, -0.312], [-4.614, 2.664, -0.312], [0.0, 0.0, -0.312], [-1.538, 2.664, -0.312], [-3.076, 5.327, -0.312], [-6.152, -3.552, 0.312], [-1.538, 4.44, 0.312], [-4.614, -0.888, 0.312], [-6.152, 1.776, 0.312], [-1.538, -0.888, 0.312], [-3.076, 1.776, 0.312], [-4.614, 4.44, 0.312], [-6.152, -3.552, 2.199], [-1.538, 4.44, 2.199], [-4.614, -0.888, 2.199], [-6.152, 1.776, 2.199], [-1.538, -0.888, 2.199], [-3.076, 1.776, 2.199], [-4.614, 4.44, 2.199], [-1.538, 0.888, 2.83], [-3.076, 3.552, 2.83], [-6.152, -1.776, 2.83], [-1.538, 6.215, 2.83], [-3.076, -1.776, 2.83], [-4.614, 0.888, 2.83], [-6.152, 3.552, 2.83], [-1.54, 0.891, 4.733], [-3.076, 3.549, 4.733], [-6.146, -1.777, 4.723], [-1.537, 6.217, 4.731], [-3.079, -1.778, 4.723], [-4.61, 0.89, 4.732], [-6.152, 3.557, 4.723], [-6.151, -3.549, 5.349], [-1.531, 4.432, 5.339], [-4.611, -0.888, 5.349], [-6.146, 1.787, 5.34], [-1.548, -0.889, 5.34], [-3.075, 1.776, 5.369], [-4.614, 4.439, 5.349], [-6.146, 1.801, 7.224], [-1.518, 4.426, 7.224], [-1.559, -0.896, 7.224], [-4.616, -0.886, 7.246], [-4.609, 4.445, 7.247], [-6.149, -3.555, 7.247], [-3.075, 1.777, 7.288], [-6.153, 0.034, 7.831], [-3.043, 5.315, 7.834], [-0.026, -0.018, 7.831], [-4.612, -2.662, 7.878], [-4.616, 2.684, 7.902], [-3.088, -0.011, 7.902], [-1.519, 2.659, 7.901], [-6.153, 0.09, 9.7], [-2.996, 5.289, 9.708], [-0.072, -0.046, 9.702], [-4.612, -2.662, 9.784], [-4.613, 2.717, 9.85], [-3.117, -0.023, 9.85], [-1.492, 2.64, 9.847], [-1.43, 4.44, 10.409], [-6.202, 1.867, 10.41], [-1.588, -0.974, 10.413], [-6.099, -3.649, 10.407], [-4.552, 4.535, 10.412], [-4.724, -0.879, 10.406], [-3.074, 1.78, 10.455], [-6.011, -0.896, 12.452], [-3.925, 5.651, 12.461], [-6.982, 3.244, 12.452], [-3.075, 1.779, 12.728], [-5.365, 1.34, 14.054], [-1.563, -0.011, 14.043], [-2.3, 3.973, 14.052], [-4.623, -2.662, 14.165], [-1.538, 6.214, 15.485], [-4.598, 3.561, 15.551], [-0.771, 2.19, 15.554], [-3.864, -0.429, 15.551], [-3.839, 5.767, 17.091], [-6.921, 3.097, 17.089], [-3.078, 1.774, 17.108], [-6.161, -0.894, 17.092], [-1.538, -0.006, 18.591], [-4.614, -2.669, 18.592], [-2.307, 3.998, 18.584], [-5.385, 1.324, 18.592], [-4.612, 3.554, 20.103], [-1.538, 6.212, 20.106], [-3.845, -0.447, 20.094], [-0.767, 2.221, 20.103], [-3.843, 5.764, 21.642], [-6.924, 3.1, 21.648], [-3.075, 1.772, 21.64], [-6.155, -0.894, 21.64]]}}, {"contact_face": "(100)", "contact_strains_percent": [1.1, -2.7], "area_angstrom2": 73.7, "formula": "C81As24Sc25Si82", "electron_barrier_eV": 1.41, "hole_barrier_eV": 1.73, "interface_energy_J_per_m2": 2.3, "rough_electron_barrier_at_the_opposite_face_eV": 2.24, "k_mesh": [6, 2, 1], "largest_force_eV_per_angstrom": 0.101, "relaxation_settled": true, "thickest_mixed_layer_angstrom": 0.0, "contact_atoms": 49, "contact_atoms_over_3.6_angstrom_from_the_semiconductors": 29, "structure_from_the_learned_potential": {"lattice_angstrom": [[0.0, 5.327, 0.0], [-13.841, -2.664, 0.0], [-3.678, 1.721, 36.558]], "species": ["Sc", "As", "As", "As", "As", "As", "Sc", "Sc", "Sc", "Sc", "As", "Sc", "Sc", "Sc", "Sc", "Sc", "As", "As", "As", "As", "C", "C", "C", "C", "C", "C", "C", "C", "C", "Si", "Si", "Si", "Si", "Si", "Si", "Si", "Si", "Si", "C", "C", "C", "C", "C", "C", "C", "C", "C", "Si", "Si", "Si", "Si", "Si", "Si", "Si", "Si", "Si", "C", "C", "C", "C", "C", "C", "C", "C", "C", "Si", "Si", "Si", "Si", "Si", "Si", "Si", "Si", "Si", "C", "C", "C", "C", "C", "C", "C", "C", "C", "Si", "Si", "Si", "Si", "Si", "Si", "Si", "Si", "Si", "C", "C", "C", "C", "C", "C", "C", "C", "C", "Si", "Si", "Si", "Si", "Si", "Si", "Si", "Si", "Si", "C", "C", "C", "C", "C", "C", "C", "C", "C", "Si", "Si", "Si", "Si", "Si", "Si", "Si", "Si", "Si", "C", "C", "C", "C", "C", "C", "C", "C", "C", "Si", "Si", "Si", "Si", "Si", "Si", "Si", "Si", "Si", "C", "C", "C", "C", "C", "C", "C", "C", "C", "Si", "Si", "Si", "Si", "Si", "Si", "Si", "Si", "Si", "C", "C", "C", "C", "C", "C", "C", "C", "C", "Si", "Si", "Si", "Si", "Si", "Si", "Si", "Si", "Si", "Si", "As", "As", "As", "As", "Sc", "Sc", "Sc", "Sc", "Sc", "Sc", "Sc", "Sc", "Sc", "Sc", "As", "As", "As", "As", "As", "Sc", "As", "Sc", "As", "Sc", "As", "Sc", "As", "Sc", "As"], "cartesian_positions_angstrom": [[-7.694, 0.057, -15.514], [-7.691, 2.726, -15.399], [-10.455, 0.057, -15.323], [-4.932, 0.056, -15.322], [-2.114, 2.72, -15.274], [-13.27, 2.72, -15.269], [-4.9, 2.72, -15.326], [-10.482, 2.721, -15.323], [-13.164, 0.055, -15.29], [-2.223, 0.055, -15.276], [-7.694, 0.106, -12.922], [-7.692, 2.759, -12.629], [-13.376, 2.738, -12.528], [-2.008, 2.737, -12.526], [-5.158, 0.097, -12.516], [-10.229, 0.097, -12.514], [-12.999, 0.075, -12.396], [-2.385, 0.075, -12.393], [-4.856, 2.757, -12.386], [-10.527, 2.757, -12.386], [-12.352, 0.004, -10.406], [-3.032, 0.004, -10.406], [-7.692, 2.661, -10.403], [-6.103, -0.003, -10.376], [-9.28, -0.003, -10.377], [-1.567, 2.663, -10.351], [-13.816, 2.662, -10.351], [-4.625, 2.656, -10.354], [-10.759, 2.656, -10.354], [-7.692, -0.882, -9.861], [-9.189, 1.751, -9.798], [-6.195, 1.751, -9.799], [-0.057, 1.751, -9.778], [-1.485, 4.415, -9.777], [-12.326, 1.786, -9.761], [-4.623, -0.881, -9.767], [-3.056, 1.787, -9.76], [-10.761, -0.881, -9.766], [-7.691, -0.883, -7.9], [-9.23, 1.776, -7.876], [-6.15, 1.776, -7.877], [-0.005, 1.775, -7.865], [-1.535, 4.438, -7.864], [-3.088, 1.767, -7.867], [-10.788, -0.891, -7.872], [-12.293, 1.768, -7.868], [-4.593, 4.436, -7.872], [-9.219, 3.553, -7.268], [-6.162, 3.553, -7.269], [-7.69, 0.883, -7.262], [-1.54, 0.883, -7.243], [-13.84, 0.883, -7.243], [-10.756, 0.887, -7.246], [-4.624, 0.887, -7.246], [-3.066, 3.548, -7.242], [-12.315, -1.78, -7.242], [-1.539, 0.888, -5.343], [-12.304, -1.78, -5.343], [-13.839, 0.888, -5.343], [-9.228, -1.774, -5.356], [-10.763, 0.886, -5.346], [-6.151, 3.554, -5.357], [-7.69, 0.888, -5.352], [-3.075, 3.548, -5.343], [-4.616, 0.886, -5.346], [-13.841, -0.889, -4.728], [-10.763, -0.89, -4.731], [-12.3, 1.773, -4.728], [-7.689, -0.887, -4.735], [-9.225, 1.778, -4.734], [-4.616, 4.437, -4.731], [-6.155, 1.778, -4.734], [-1.538, 4.438, -4.728], [-3.079, 1.773, -4.728], [-13.841, -0.888, -2.836], [-10.765, -0.888, -2.836], [-12.303, 1.776, -2.836], [-7.69, -0.888, -2.836], [-9.227, 1.776, -2.836], [-4.614, 4.44, -2.836], [-6.152, 1.776, -2.836], [-1.538, 4.44, -2.836], [-3.076, 1.776, -2.836], [-12.303, 0.0, -2.205], [-9.227, 0.0, -2.205], [-10.765, 2.664, -2.205], [-6.152, 0.0, -2.205], [-7.69, 2.664, -2.205], [-3.076, 0.0, -2.205], [-4.614, 2.664, -2.205], [0.0, 0.0, -2.205], [-1.538, 2.664, -2.205], [-12.303, 0.0, -0.312], [-9.227, 0.0, -0.312], [-10.765, 2.664, -0.312], [-6.152, 0.0, -0.312], [-7.69, 2.664, -0.312], [-3.076, 0.0, -0.312], [-4.614, 2.664, -0.312], [0.0, 0.0, -0.312], [-1.538, 2.664, -0.312], [-13.841, -0.888, 0.312], [-10.765, -0.888, 0.312], [-12.303, 1.776, 0.312], [-7.69, -0.888, 0.312], [-9.227, 1.776, 0.312], [-4.614, 4.44, 0.312], [-6.152, 1.776, 0.312], [-1.538, 4.44, 0.312], [-3.076, 1.776, 0.312], [-13.841, -0.888, 2.199], [-10.765, -0.888, 2.199], [-12.303, 1.776, 2.199], [-7.69, -0.888, 2.199], [-9.227, 1.776, 2.199], [-4.614, 4.44, 2.199], [-6.152, 1.776, 2.199], [-1.538, 4.44, 2.199], [-3.076, 1.776, 2.199], [-1.538, 0.888, 2.83], [-12.303, -1.776, 2.83], [-13.841, 0.888, 2.83], [-9.227, -1.776, 2.83], [-10.765, 0.888, 2.83], [-6.152, 3.552, 2.83], [-7.69, 0.888, 2.83], [-3.076, 3.552, 2.83], [-4.614, 0.888, 2.83], [-1.536, 0.89, 4.726], [-12.303, -1.776, 4.73], [-13.839, 0.884, 4.732], [-9.224, -1.771, 4.729], [-10.766, 0.894, 4.729], [-6.153, 3.547, 4.733], [-7.688, 0.887, 4.73], [-3.075, 3.56, 4.726], [-4.614, 0.889, 4.727], [-13.84, -0.894, 5.354], [-10.766, -0.883, 5.342], [-12.307, 1.777, 5.353], [-7.685, -0.887, 5.355], [-9.224, 1.78, 5.343], [-4.62, 4.442, 5.345], [-6.152, 1.77, 5.356], [-1.531, 4.442, 5.344], [-3.076, 1.784, 5.333], [-3.075, 1.789, 7.212], [-9.217, 1.783, 7.23], [-10.773, -0.88, 7.229], [-1.527, 4.443, 7.24], [-4.622, 4.442, 7.241], [-12.311, 1.778, 7.258], [-7.679, -0.886, 7.261], [-6.149, 1.765, 7.265], [-13.842, -0.899, 7.262], [-3.075, 0.015, 7.817], [-9.234, 0.007, 7.852], [-10.756, 2.67, 7.849], [-4.606, 2.666, 7.86], [-1.544, 2.666, 7.859], [-12.307, -0.001, 7.874], [-7.684, 2.663, 7.877], [-13.844, 2.656, 7.903], [-6.146, -0.007, 7.906], [-3.076, 0.032, 9.668], [-9.253, 0.006, 9.727], [-10.74, 2.667, 9.723], [-1.552, 2.67, 9.748], [-4.603, 2.67, 9.749], [-12.329, 0.003, 9.785], [-7.666, 2.669, 9.79], [-0.001, 5.315, 9.908], [-6.151, -0.013, 9.912], [-4.512, 4.428, 10.401], [-1.638, 4.429, 10.402], [-12.224, 1.774, 10.39], [-7.769, -0.887, 10.399], [-10.773, -0.899, 10.426], [-9.222, 1.768, 10.43], [-3.077, 1.776, 10.434], [-0.036, 1.806, 10.413], [-6.118, 1.806, 10.416], [-3.079, 4.4, 12.534], [-11.505, 1.769, 12.758], [-8.479, -0.892, 12.772], [-0.289, 1.843, 12.795], [-5.856, 1.84, 12.8], [-0.37, 4.501, 13.122], [-5.78, -0.831, 13.14], [-8.622, 1.775, 13.139], [-11.352, -0.891, 13.131], [-3.073, 1.754, 13.196], [-3.073, 4.431, 15.692], [-11.419, 1.775, 15.655], [-8.556, -0.888, 15.713], [-5.854, 1.789, 15.761], [-0.29, 1.791, 15.743], [-0.332, 4.453, 15.745], [-5.814, -0.876, 15.767], [-8.622, 1.777, 15.761], [-11.349, -0.887, 15.742], [-3.073, 1.774, 15.808], [-5.818, -0.883, 18.54], [-3.072, 4.443, 18.486], [-3.078, 1.779, 18.548], [-0.31, 1.782, 18.476], [-11.366, -0.884, 18.469], [-8.584, -0.884, 18.472], [-8.597, 1.779, 18.507], [-5.833, 1.781, 18.5], [-0.319, 4.446, 18.505], [-11.378, 1.78, 18.358]]}, "structure_relaxed_in_r2scan": {"lattice_angstrom": [[0.0, 5.327, 0.0], [-13.841, -2.664, 0.0], [-3.694, 1.732, 36.525]], "species": ["Sc", "As", "As", "As", "As", "As", "Sc", "Sc", "Sc", "Sc", "As", "Sc", "Sc", "Sc", "Sc", "Sc", "As", "As", "As", "As", "C", "C", "C", "C", "C", "C", "C", "C", "C", "Si", "Si", "Si", "Si", "Si", "Si", "Si", "Si", "Si", "C", "C", "C", "C", "C", "C", "C", "C", "C", "Si", "Si", "Si", "Si", "Si", "Si", "Si", "Si", "Si", "C", "C", "C", "C", "C", "C", "C", "C", "C", "Si", "Si", "Si", "Si", "Si", "Si", "Si", "Si", "Si", "C", "C", "C", "C", "C", "C", "C", "C", "C", "Si", "Si", "Si", "Si", "Si", "Si", "Si", "Si", "Si", "C", "C", "C", "C", "C", "C", "C", "C", "C", "Si", "Si", "Si", "Si", "Si", "Si", "Si", "Si", "Si", "C", "C", "C", "C", "C", "C", "C", "C", "C", "Si", "Si", "Si", "Si", "Si", "Si", "Si", "Si", "Si", "C", "C", "C", "C", "C", "C", "C", "C", "C", "Si", "Si", "Si", "Si", "Si", "Si", "Si", "Si", "Si", "C", "C", "C", "C", "C", "C", "C", "C", "C", "Si", "Si", "Si", "Si", "Si", "Si", "Si", "Si", "Si", "C", "C", "C", "C", "C", "C", "C", "C", "C", "Si", "Si", "Si", "Si", "Si", "Si", "Si", "Si", "Si", "Si", "As", "As", "As", "As", "Sc", "Sc", "Sc", "Sc", "Sc", "Sc", "Sc", "Sc", "Sc", "Sc", "As", "As", "As", "As", "As", "Sc", "As", "Sc", "As", "Sc", "As", "Sc", "As", "Sc", "As"], "cartesian_positions_angstrom": [[-7.684, 0.061, -15.433], [-7.682, 2.726, -15.365], [-10.45, 0.059, -15.301], [-4.919, 0.058, -15.297], [-2.123, 2.72, -15.273], [-13.247, 2.719, -15.264], [-4.896, 2.722, -15.357], [-10.468, 2.724, -15.344], [-13.184, 0.056, -15.327], [-2.184, 0.056, -15.298], [-7.687, 0.099, -12.765], [-7.685, 2.751, -12.614], [-13.336, 2.754, -12.523], [-2.029, 2.752, -12.529], [-5.072, 0.104, -12.514], [-10.298, 0.103, -12.511], [-13.038, 0.093, -12.39], [-2.335, 0.092, -12.392], [-4.867, 2.763, -12.381], [-10.505, 2.762, -12.382], [-12.352, 0.008, -10.4], [-3.031, 0.008, -10.404], [-7.691, 2.659, -10.388], [-6.124, -0.001, -10.367], [-9.261, -0.001, -10.366], [-1.559, 2.664, -10.353], [-13.824, 2.665, -10.352], [-4.627, 2.656, -10.339], [-10.756, 2.656, -10.34], [-7.693, -0.895, -9.829], [-9.19, 1.763, -9.782], [-6.193, 1.764, -9.782], [-0.052, 1.753, -9.766], [-1.49, 4.416, -9.767], [-12.328, 1.79, -9.758], [-4.619, -0.885, -9.769], [-3.054, 1.79, -9.759], [-10.765, -0.884, -9.766], [-7.691, -0.881, -7.892], [-9.231, 1.774, -7.872], [-6.152, 1.774, -7.872], [-0.004, 1.778, -7.862], [-1.537, 4.442, -7.863], [-3.088, 1.768, -7.867], [-10.786, -0.887, -7.874], [-12.294, 1.769, -7.866], [-4.596, 4.441, -7.876], [-9.223, 3.553, -7.263], [-6.159, 3.553, -7.263], [-7.691, 0.886, -7.252], [-1.54, 0.885, -7.24], [-13.842, 0.885, -7.24], [-10.76, 0.89, -7.243], [-4.621, 0.89, -7.244], [-3.067, 3.549, -7.243], [-12.315, -1.778, -7.242], [-1.54, 0.889, -5.343], [-12.305, -1.778, -5.344], [-13.84, 0.889, -5.343], [-9.23, -1.774, -5.356], [-10.765, 0.886, -5.345], [-6.151, 3.553, -5.356], [-7.69, 0.889, -5.349], [-3.076, 3.549, -5.345], [-4.616, 0.886, -5.346], [-13.842, -0.888, -4.727], [-10.765, -0.889, -4.729], [-12.302, 1.774, -4.726], [-7.69, -0.887, -4.733], [-9.227, 1.777, -4.731], [-4.615, 4.438, -4.729], [-6.153, 1.776, -4.731], [-1.539, 4.439, -4.727], [-3.078, 1.774, -4.726], [-13.841, -0.888, -2.836], [-10.765, -0.888, -2.836], [-12.303, 1.776, -2.836], [-7.69, -0.888, -2.836], [-9.227, 1.776, -2.836], [-4.614, 4.44, -2.836], [-6.152, 1.776, -2.836], [-1.538, 4.44, -2.836], [-3.076, 1.776, -2.836], [-12.303, 0.0, -2.205], [-9.227, 0.0, -2.205], [-10.765, 2.664, -2.205], [-6.152, 0.0, -2.205], [-7.69, 2.664, -2.205], [-3.076, 0.0, -2.205], [-4.614, 2.664, -2.205], [0.0, 0.0, -2.205], [-1.538, 2.664, -2.205], [-12.303, 0.0, -0.312], [-9.227, 0.0, -0.312], [-10.765, 2.664, -0.312], [-6.152, 0.0, -0.312], [-7.69, 2.664, -0.312], [-3.076, 0.0, -0.312], [-4.614, 2.664, -0.312], [0.0, 0.0, -0.312], [-1.538, 2.664, -0.312], [-13.841, -0.888, 0.312], [-10.765, -0.888, 0.312], [-12.303, 1.776, 0.312], [-7.69, -0.888, 0.312], [-9.227, 1.776, 0.312], [-4.614, 4.44, 0.312], [-6.152, 1.776, 0.312], [-1.538, 4.44, 0.312], [-3.076, 1.776, 0.312], [-13.841, -0.888, 2.199], [-10.765, -0.888, 2.199], [-12.303, 1.776, 2.199], [-7.69, -0.888, 2.199], [-9.227, 1.776, 2.199], [-4.614, 4.44, 2.199], [-6.152, 1.776, 2.199], [-1.538, 4.44, 2.199], [-3.076, 1.776, 2.199], [-1.538, 0.888, 2.83], [-12.303, -1.776, 2.83], [-13.841, 0.888, 2.83], [-9.227, -1.776, 2.83], [-10.765, 0.888, 2.83], [-6.152, 3.552, 2.83], [-7.69, 0.888, 2.83], [-3.076, 3.552, 2.83], [-4.614, 0.888, 2.83], [-1.537, 0.888, 4.726], [-12.304, -1.778, 4.728], [-13.839, 0.882, 4.731], [-9.226, -1.774, 4.73], [-10.766, 0.89, 4.73], [-6.153, 3.546, 4.731], [-7.688, 0.886, 4.728], [-3.075, 3.557, 4.728], [-4.614, 0.888, 4.726], [-13.84, -0.896, 5.354], [-10.768, -0.886, 5.348], [-12.306, 1.776, 5.353], [-7.686, -0.888, 5.353], [-9.224, 1.778, 5.348], [-4.62, 4.44, 5.346], [-6.152, 1.768, 5.354], [-1.531, 4.44, 5.345], [-3.076, 1.78, 5.338], [-3.075, 1.783, 7.22], [-9.219, 1.777, 7.234], [-10.772, -0.886, 7.234], [-1.53, 4.439, 7.239], [-4.62, 4.439, 7.239], [-12.306, 1.775, 7.254], [-7.685, -0.889, 7.254], [-6.148, 1.764, 7.259], [-13.844, -0.9, 7.259], [-3.076, 0.008, 7.833], [-9.237, 0.001, 7.864], [-10.753, 2.665, 7.864], [-4.606, 2.663, 7.867], [-1.544, 2.663, 7.866], [-12.306, -0.003, 7.876], [-7.685, 2.661, 7.877], [-13.842, 2.652, 7.893], [-6.149, -0.01, 7.894], [-3.075, 0.019, 9.689], [-9.25, -0.004, 9.738], [-10.739, 2.659, 9.737], [-1.55, 2.665, 9.752], [-4.6, 2.665, 9.753], [-12.321, 0.002, 9.782], [-7.669, 2.666, 9.783], [-0.002, 5.318, 9.894], [-6.148, -0.009, 9.894], [-4.524, 4.421, 10.405], [-1.627, 4.42, 10.404], [-12.228, 1.771, 10.371], [-7.762, -0.893, 10.374], [-10.77, -0.907, 10.455], [-9.219, 1.758, 10.459], [-3.075, 1.766, 10.466], [-0.029, 1.809, 10.389], [-6.12, 1.808, 10.391], [-3.077, 4.4, 12.594], [-11.483, 1.796, 12.791], [-8.505, -0.869, 12.798], [-0.283, 1.856, 12.801], [-5.869, 1.854, 12.804], [-0.356, 4.514, 13.097], [-5.795, -0.815, 13.11], [-8.652, 1.799, 13.128], [-11.335, -0.862, 13.117], [-3.079, 1.753, 13.18], [-3.071, 4.442, 15.677], [-11.398, 1.789, 15.68], [-8.583, -0.876, 15.712], [-5.839, 1.795, 15.769], [-0.314, 1.795, 15.746], [-0.325, 4.46, 15.729], [-5.825, -0.868, 15.743], [-8.618, 1.787, 15.759], [-11.364, -0.876, 15.738], [-3.075, 1.78, 15.796], [-5.816, -0.873, 18.485], [-3.072, 4.45, 18.47], [-3.086, 1.786, 18.511], [-0.308, 1.791, 18.467], [-11.371, -0.876, 18.451], [-8.596, -0.877, 18.463], [-8.611, 1.787, 18.491], [-5.844, 1.791, 18.487], [-0.315, 4.456, 18.473], [-11.383, 1.789, 18.396]]}}, {"contact_face": "(110)", "contact_strains_percent": [5.9, -2.7], "area_angstrom2": 65.5, "formula": "C72As21Sc22Si72", "electron_barrier_eV": 1.67, "hole_barrier_eV": 1.47, "interface_energy_J_per_m2": 2.14, "rough_electron_barrier_at_the_opposite_face_eV": 1.33, "k_mesh": [6, 2, 1], "largest_force_eV_per_angstrom": 0.255, "relaxation_settled": true, "thickest_mixed_layer_angstrom": 0.0, "contact_atoms": 43, "contact_atoms_over_3.6_angstrom_from_the_semiconductors": 30, "structure_from_the_learned_potential": {"lattice_angstrom": [[0.0, 5.327, 0.0], [-12.303, 0.0, 0.0], [3.065, 1.675, 36.749]], "species": ["Sc", "As", "As", "Sc", "Sc", "As", "Sc", "As", "As", "As", "Sc", "Sc", "Sc", "C", "C", "C", "C", "C", "C", "C", "C", "Si", "Si", "Si", "Si", "Si", "Si", "Si", "Si", "C", "C", "C", "C", "C", "C", "C", "C", "Si", "Si", "Si", "Si", "Si", "Si", "Si", "Si", "C", "C", "C", "C", "C", "C", "C", "C", "Si", "Si", "Si", "Si", "Si", "Si", "Si", "Si", "C", "C", "C", "C", "C", "C", "C", "C", "Si", "Si", "Si", "Si", "Si", "Si", "Si", "Si", "C", "C", "C", "C", "C", "C", "C", "C", "Si", "Si", "Si", "Si", "Si", "Si", "Si", "Si", "C", "C", "C", "C", "C", "C", "C", "C", "Si", "Si", "Si", "Si", "Si", "Si", "Si", "Si", "C", "C", "C", "C", "C", "C", "C", "C", "Si", "Si", "Si", "Si", "Si", "Si", "Si", "Si", "C", "C", "C", "C", "C", "C", "C", "C", "Si", "Si", "Si", "Si", "Si", "Si", "Si", "Si", "C", "C", "C", "C", "C", "C", "C", "C", "Si", "Si", "Si", "Si", "Si", "Si", "Si", "Si", "As", "As", "As", "Sc", "Sc", "Sc", "Sc", "As", "Sc", "Sc", "As", "As", "Sc", "Sc", "Sc", "As", "As", "As", "Sc", "Sc", "Sc", "As", "As", "As", "Sc", "Sc", "Sc", "As", "As", "As"], "cartesian_positions_angstrom": [[-9.201, 0.232, -14.444], [-4.988, 2.728, -14.5], [-1.157, 2.729, -14.499], [-1.124, 0.06, -14.41], [-5.015, 0.058, -14.41], [-9.204, 2.85, -14.245], [-3.084, 2.8, -12.477], [-3.074, 0.126, -12.472], [-6.834, 5.326, -12.377], [-11.615, 5.332, -12.375], [-6.37, 2.694, -12.306], [-12.108, 2.699, -12.29], [-9.234, 3.778, -11.734], [-4.643, 2.646, -10.559], [-1.512, 2.647, -10.556], [-3.077, 5.302, -10.444], [-7.708, 2.676, -10.397], [-10.754, 2.678, -10.394], [-6.215, 0.002, -10.372], [-12.244, 0.002, -10.37], [-9.23, 5.27, -10.209], [-4.641, 4.406, -9.88], [-1.514, 4.407, -9.876], [-3.078, 1.771, -9.845], [-9.23, 1.711, -9.759], [-6.161, 1.779, -9.752], [-12.298, 1.778, -9.747], [-7.69, 4.432, -9.639], [-10.769, 4.432, -9.635], [-4.62, 4.435, -7.951], [-1.533, 4.435, -7.949], [-3.077, 1.776, -7.943], [-6.147, 1.777, -7.874], [-0.007, 1.776, -7.871], [-9.228, 1.786, -7.849], [-7.677, 4.429, -7.788], [-10.78, 4.43, -7.786], [-3.077, 3.553, -7.301], [-4.606, 0.877, -7.278], [-1.548, 0.877, -7.277], [-6.13, 3.549, -7.229], [-0.022, 3.549, -7.227], [-7.692, 0.894, -7.217], [-10.764, 0.894, -7.215], [-9.227, 3.544, -7.192], [-12.317, 3.55, -5.34], [-1.543, 0.882, -5.372], [-9.227, 3.552, -5.317], [-10.768, 0.895, -5.332], [-6.137, 3.549, -5.342], [-7.685, 0.895, -5.334], [-3.075, 3.548, -5.387], [-4.608, 0.882, -5.373], [-10.771, 4.441, -4.717], [-12.312, 1.773, -4.723], [-7.683, 4.441, -4.718], [-9.227, 1.776, -4.71], [-4.604, 4.438, -4.73], [-6.142, 1.773, -4.723], [-1.547, 4.438, -4.73], [-3.076, 1.775, -4.739], [-10.765, 4.44, -2.836], [-12.303, 1.776, -2.836], [-7.69, 4.44, -2.836], [-9.227, 1.776, -2.836], [-4.614, 4.44, -2.836], [-6.152, 1.776, -2.836], [-1.538, 4.44, -2.836], [-3.076, 1.776, -2.836], [-9.227, 5.327, -2.205], [-10.765, 2.664, -2.205], [-6.152, 5.327, -2.205], [-7.69, 2.664, -2.205], [-3.076, 5.327, -2.205], [-4.614, 2.664, -2.205], [0.0, 0.0, -2.205], [-1.538, 2.664, -2.205], [-9.227, 5.327, -0.312], [-10.765, 2.664, -0.312], [-6.152, 5.327, -0.312], [-7.69, 2.664, -0.312], [-3.076, 5.327, -0.312], [-4.614, 2.664, -0.312], [0.0, 0.0, -0.312], [-1.538, 2.664, -0.312], [-10.765, 4.44, 0.312], [-12.303, 1.776, 0.312], [-7.69, 4.44, 0.312], [-9.227, 1.776, 0.312], [-4.614, 4.44, 0.312], [-6.152, 1.776, 0.312], [-1.538, 4.44, 0.312], [-3.076, 1.776, 0.312], [-10.765, 4.44, 2.199], [-12.303, 1.776, 2.199], [-7.69, 4.44, 2.199], [-9.227, 1.776, 2.199], [-4.614, 4.44, 2.199], [-6.152, 1.776, 2.199], [-1.538, 4.44, 2.199], [-3.076, 1.776, 2.199], [-12.303, 3.552, 2.83], [-1.538, 0.888, 2.83], [-9.227, 3.552, 2.83], [-10.765, 0.888, 2.83], [-6.152, 3.552, 2.83], [-7.69, 0.888, 2.83], [-3.076, 3.552, 2.83], [-4.614, 0.888, 2.83], [-12.302, 3.545, 4.741], [-1.531, 0.884, 4.738], [-9.232, 3.555, 4.729], [-10.77, 0.883, 4.738], [-6.151, 3.56, 4.717], [-7.695, 0.894, 4.717], [-3.07, 3.555, 4.729], [-4.607, 0.894, 4.717], [-10.77, 4.435, 5.369], [-12.302, 1.771, 5.379], [-7.692, 4.448, 5.333], [-9.236, 1.777, 5.346], [-4.609, 4.448, 5.333], [-6.151, 1.779, 5.317], [-1.532, 4.436, 5.369], [-3.066, 1.777, 5.346], [-7.689, 4.453, 7.217], [-4.612, 4.454, 7.216], [-6.151, 1.783, 7.195], [-9.232, 1.778, 7.238], [-3.071, 1.778, 7.238], [-10.77, 4.433, 7.272], [-1.532, 4.432, 7.272], [-12.303, 1.768, 7.297], [-7.685, 2.675, 7.811], [-4.617, 2.676, 7.81], [-6.15, 5.341, 7.832], [-9.228, 5.328, 7.872], [-3.073, 5.328, 7.873], [-1.545, 2.661, 7.915], [-10.757, 2.661, 7.915], [-12.302, 5.312, 7.936], [-4.635, 2.686, 9.685], [-7.67, 2.685, 9.686], [-6.152, 5.346, 9.732], [-3.085, 0.002, 9.761], [-9.219, 0.002, 9.761], [-1.571, 2.65, 9.849], [-10.736, 2.65, 9.848], [-12.304, 5.302, 9.863], [-6.152, 1.796, 10.266], [-9.149, 1.77, 10.381], [-3.158, 1.77, 10.381], [-7.671, 4.44, 10.414], [-4.633, 4.441, 10.416], [-12.305, 1.769, 10.454], [-1.589, 4.436, 10.526], [-10.713, 4.436, 10.528], [-8.456, 1.78, 12.677], [-3.854, 1.774, 12.675], [-12.305, 1.861, 12.818], [-12.3, 4.539, 12.947], [-3.866, 4.446, 13.03], [-8.433, 4.454, 13.028], [-6.15, 1.788, 14.472], [-6.152, 4.452, 14.607], [-10.299, 1.793, 14.75], [-1.999, 1.79, 14.749], [-10.328, 4.456, 14.861], [-1.973, 4.454, 14.862], [-8.159, 4.457, 16.654], [-12.297, 4.457, 16.729], [-4.141, 4.457, 16.653], [-4.156, 1.794, 16.566], [-8.148, 1.793, 16.569], [-12.301, 1.793, 16.685], [-10.195, 1.788, 18.538], [-2.097, 1.788, 18.533], [-6.15, 1.798, 18.523], [-6.153, 4.462, 18.572], [-10.183, 4.451, 18.562], [-2.118, 4.452, 18.555], [-12.306, 4.432, 20.349], [-4.114, 4.468, 20.503], [-8.183, 4.467, 20.513], [-8.19, 1.8, 20.55], [-12.306, 1.767, 20.405], [-4.111, 1.801, 20.537]]}, "structure_relaxed_in_r2scan": {"lattice_angstrom": [[0.0, 5.327, 0.0], [-12.303, 0.0, 0.0], [3.067, 1.725, 36.728]], "species": ["Sc", "As", "As", "Sc", "Sc", "As", "Sc", "As", "As", "As", "Sc", "Sc", "Sc", "C", "C", "C", "C", "C", "C", "C", "C", "Si", "Si", "Si", "Si", "Si", "Si", "Si", "Si", "C", "C", "C", "C", "C", "C", "C", "C", "Si", "Si", "Si", "Si", "Si", "Si", "Si", "Si", "C", "C", "C", "C", "C", "C", "C", "C", "Si", "Si", "Si", "Si", "Si", "Si", "Si", "Si", "C", "C", "C", "C", "C", "C", "C", "C", "Si", "Si", "Si", "Si", "Si", "Si", "Si", "Si", "C", "C", "C", "C", "C", "C", "C", "C", "Si", "Si", "Si", "Si", "Si", "Si", "Si", "Si", "C", "C", "C", "C", "C", "C", "C", "C", "Si", "Si", "Si", "Si", "Si", "Si", "Si", "Si", "C", "C", "C", "C", "C", "C", "C", "C", "Si", "Si", "Si", "Si", "Si", "Si", "Si", "Si", "C", "C", "C", "C", "C", "C", "C", "C", "Si", "Si", "Si", "Si", "Si", "Si", "Si", "Si", "C", "C", "C", "C", "C", "C", "C", "C", "Si", "Si", "Si", "Si", "Si", "Si", "Si", "Si", "As", "As", "As", "Sc", "Sc", "Sc", "Sc", "As", "Sc", "Sc", "As", "As", "Sc", "Sc", "Sc", "As", "As", "As", "Sc", "Sc", "Sc", "As", "As", "As", "Sc", "Sc", "Sc", "As", "As", "As"], "cartesian_positions_angstrom": [[-9.211, 0.198, -14.482], [-4.988, 2.706, -14.505], [-1.155, 2.707, -14.503], [-1.13, 0.037, -14.426], [-5.012, 0.036, -14.428], [-9.209, 2.828, -14.239], [-3.08, 2.76, -12.516], [-3.073, 0.088, -12.467], [-6.823, 5.276, -12.374], [-11.627, 5.28, -12.373], [-6.378, 2.629, -12.322], [-12.093, 2.634, -12.307], [-9.23, 3.767, -11.742], [-4.641, 2.649, -10.548], [-1.511, 2.649, -10.546], [-3.076, 5.31, -10.436], [-7.702, 2.681, -10.392], [-10.754, 2.681, -10.39], [-6.215, 0.007, -10.372], [-12.24, 0.007, -10.371], [-9.228, 5.273, -10.218], [-4.638, 4.41, -9.876], [-1.514, 4.41, -9.875], [-3.077, 1.776, -9.846], [-9.228, 1.718, -9.763], [-6.155, 1.78, -9.75], [-12.3, 1.779, -9.745], [-7.687, 4.439, -9.642], [-10.768, 4.439, -9.64], [-4.62, 4.439, -7.941], [-1.531, 4.438, -7.94], [-3.075, 1.78, -7.936], [-6.149, 1.778, -7.871], [-0.003, 1.778, -7.869], [-9.228, 1.786, -7.853], [-7.676, 4.431, -7.79], [-10.779, 4.431, -7.789], [-3.076, 3.557, -7.298], [-4.605, 0.882, -7.28], [-1.546, 0.88, -7.278], [-6.131, 3.551, -7.228], [-0.02, 3.551, -7.226], [-7.693, 0.894, -7.219], [-10.762, 0.894, -7.217], [-9.227, 3.546, -7.196], [-12.317, 3.548, -5.339], [-1.543, 0.882, -5.372], [-9.227, 3.552, -5.319], [-10.767, 0.894, -5.333], [-6.137, 3.548, -5.34], [-7.686, 0.894, -5.334], [-3.076, 3.55, -5.383], [-4.608, 0.883, -5.373], [-10.772, 4.44, -4.717], [-12.312, 1.772, -4.722], [-7.682, 4.44, -4.717], [-9.227, 1.778, -4.71], [-4.605, 4.439, -4.729], [-6.143, 1.773, -4.722], [-1.547, 4.438, -4.729], [-3.076, 1.775, -4.738], [-10.765, 4.44, -2.836], [-12.303, 1.776, -2.836], [-7.69, 4.44, -2.836], [-9.227, 1.776, -2.836], [-4.614, 4.44, -2.836], [-6.152, 1.776, -2.836], [-1.538, 4.44, -2.836], [-3.076, 1.776, -2.836], [-9.227, 5.327, -2.205], [-10.765, 2.664, -2.205], [-6.152, 5.327, -2.205], [-7.69, 2.664, -2.205], [-3.076, 5.327, -2.205], [-4.614, 2.664, -2.205], [0.0, 0.0, -2.205], [-1.538, 2.664, -2.205], [-9.227, 5.327, -0.312], [-10.765, 2.664, -0.312], [-6.152, 5.327, -0.312], [-7.69, 2.664, -0.312], [-3.076, 5.327, -0.312], [-4.614, 2.664, -0.312], [0.0, 0.0, -0.312], [-1.538, 2.664, -0.312], [-10.765, 4.44, 0.312], [-12.303, 1.776, 0.312], [-7.69, 4.44, 0.312], [-9.227, 1.776, 0.312], [-4.614, 4.44, 0.312], [-6.152, 1.776, 0.312], [-1.538, 4.44, 0.312], [-3.076, 1.776, 0.312], [-10.765, 4.44, 2.199], [-12.303, 1.776, 2.199], [-7.69, 4.44, 2.199], [-9.227, 1.776, 2.199], [-4.614, 4.44, 2.199], [-6.152, 1.776, 2.199], [-1.538, 4.44, 2.199], [-3.076, 1.776, 2.199], [-12.303, 3.552, 2.83], [-1.538, 0.888, 2.83], [-9.227, 3.552, 2.83], [-10.765, 0.888, 2.83], [-6.152, 3.552, 2.83], [-7.69, 0.888, 2.83], [-3.076, 3.552, 2.83], [-4.614, 0.888, 2.83], [-12.301, 3.541, 4.732], [-1.532, 0.881, 4.732], [-9.235, 3.553, 4.723], [-10.772, 0.882, 4.732], [-6.152, 3.555, 4.716], [-7.691, 0.896, 4.715], [-3.068, 3.555, 4.723], [-4.611, 0.895, 4.715], [-10.773, 4.434, 5.369], [-12.303, 1.769, 5.381], [-7.695, 4.446, 5.328], [-9.237, 1.776, 5.343], [-4.609, 4.445, 5.328], [-6.151, 1.778, 5.334], [-1.528, 4.432, 5.369], [-3.066, 1.778, 5.342], [-7.698, 4.45, 7.209], [-4.606, 4.452, 7.209], [-6.15, 1.78, 7.216], [-9.237, 1.778, 7.227], [-3.066, 1.776, 7.226], [-10.768, 4.427, 7.266], [-1.532, 4.431, 7.265], [-12.306, 1.767, 7.291], [-7.701, 2.678, 7.806], [-4.599, 2.679, 7.806], [-6.152, 5.314, 7.829], [-9.236, 5.331, 7.874], [-3.067, 5.329, 7.875], [-1.546, 2.66, 7.917], [-10.76, 2.657, 7.917], [-12.301, 5.309, 7.933], [-4.622, 2.681, 9.694], [-7.682, 2.681, 9.694], [-6.152, 5.319, 9.748], [-3.081, 0.006, 9.75], [-9.223, 0.005, 9.749], [-1.564, 2.647, 9.843], [-10.739, 2.646, 9.843], [-12.303, 5.303, 9.848], [-6.152, 1.773, 10.048], [-9.163, 1.755, 10.377], [-3.14, 1.756, 10.377], [-7.696, 4.442, 10.45], [-4.607, 4.443, 10.449], [-12.303, 1.76, 10.431], [-1.59, 4.437, 10.538], [-10.713, 4.436, 10.538], [-8.443, 1.808, 12.695], [-3.86, 1.808, 12.695], [-12.303, 1.902, 12.818], [-12.303, 4.581, 12.918], [-3.887, 4.481, 13.032], [-8.415, 4.482, 13.033], [-6.151, 1.817, 14.538], [-6.152, 4.48, 14.613], [-10.312, 1.821, 14.728], [-1.99, 1.821, 14.727], [-10.329, 4.48, 14.85], [-1.974, 4.48, 14.85], [-8.182, 4.478, 16.645], [-12.302, 4.478, 16.699], [-4.121, 4.478, 16.644], [-4.146, 1.814, 16.568], [-8.158, 1.814, 16.569], [-12.302, 1.813, 16.68], [-10.214, 1.811, 18.508], [-2.088, 1.81, 18.506], [-6.152, 1.819, 18.494], [-6.152, 4.482, 18.554], [-10.185, 4.475, 18.548], [-2.117, 4.475, 18.545], [-12.305, 4.456, 20.322], [-4.108, 4.49, 20.46], [-8.194, 4.49, 20.466], [-8.192, 1.824, 20.512], [-12.305, 1.79, 20.378], [-4.11, 1.824, 20.504]]}}], "notes_on_the_results": {"notes": ["the chemical potentials given are in the middle of the range that the two crystals allow; the search could add or remove atoms at those, as if from a reservoir, and the interface energy includes what that gained; had the two crystals been their only source, with pure elements left over, the same cells would give about 2.3 J/m², or less if those elements reacted in turn"]}, "run_times": ["structure search with the learned potential PET-MAD, 4 runs (116 to 212 atoms): 435 to 801 s each on 16 vCPUs (AMD EPYC).", "r²SCAN relaxation in our DFT code, 3 runs (167 to 212 atoms): 160 to 585 s each on 16 vCPUs (AMD EPYC, Intel Xeon).", "r²SCAN single point in our DFT code (167 atoms): 444 s on 16 vCPUs (AMD EPYC).", "r²SCAN single point in our DFT code, 2 runs (187 to 212 atoms): 116 to 209 s each on 16 vCPUs (AMD EPYC, Intel Xeon)."]}